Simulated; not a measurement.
{"formula": "Rh5In4Ga", "space_group": "P4/mmm", "property": "orbital make-up of the electronic states", "method": {"name": "r²SCAN, with Löwdin's projections of the states", "program": "our DFT code", "known_error": "In our tests on 61 crystals, our DFT code and VASP agreed within 0.05 eV on a centre and 1 point on a share nine times in ten, but another choice of orbitals often changes a share by 10 to 60% of itself, and typically moves a centre by 0.1 eV, or by 0.3 for an early metal's d and 0.7 for a metal's p."}, "notes": ["Our DFT code projects the states on free atoms' orbitals, made orthogonal by Löwdin's method, and our own script averages over energy, so counts and shares are approximate.", "A shell's centre is the mean energy of the middle 80% of its filled states, over all its element's atoms, and its marks are the means around their 10% and 90% points. Its count includes its share of the bonds, so a formally empty shell has one too.", "Energies are from the Fermi level, and states are counted down to −12 eV, or −17 for In 5s, In 5p, Ga 4s and Ga 4p. A shell may have gaps between its marks, so its centre is a mean and needn't be a level. Weight in a distant band can pull a mark far out, and the centre too.", "Densities of states are of both spins, and are converged to about 5%, except beside narrow peaks and in dips. Those at the Fermi level are averaged over about 0.1 eV, so beside a steep edge they take in its tail.", "The rest of the states lies in shells that aren't named, such as most elements' outer s, or in no orbital, as between the atoms. Most metals' empty p shells aren't projected on, so their neighbours' counts and shares take in part of that weight.", "These states are calculated without spin–orbit coupling, which would split In 5p."], "values": {"filled_shells": {"Rh 4d": {"electrons_per_atom": 8.5, "centre_eV": -2.53, "lower_mark_eV": -4.7, "upper_mark_eV": -1.2}, "In 5s": {"electrons_per_atom": 0.9, "centre_eV": -7.01, "lower_mark_eV": -9.3, "upper_mark_eV": -4.3}, "In 5p": {"electrons_per_atom": 2.0, "centre_eV": -4.24, "lower_mark_eV": -8.0, "upper_mark_eV": -1.4}, "Ga 4s": {"electrons_per_atom": 1.0, "centre_eV": -7.82, "lower_mark_eV": -9.8, "upper_mark_eV": -5.2}, "Ga 4p": {"electrons_per_atom": 2.0, "centre_eV": -4.39, "lower_mark_eV": -8.1, "upper_mark_eV": -1.6}}, "states_at_the_fermi_level_per_eV_per_atom": 0.29, "mean_states_per_eV_per_atom_in_ranges_from_the_fermi_level": {"−1.5 to 0 eV": 0.64, "−0.3 to 0 eV": 0.33, "0 to 0.3 eV": 0.3, "0 to 1.5 eV": 0.41}, "shares_at_the_fermi_level_percent": {"Rh 4d": 65, "In 5p": 21, "Ga 4p": 4, "In 5s": 3, "Ga 4s": 1, "the rest": 7}, "states_at_the_fermi_level_per_eV_per_atom_of_its_element": {"Rh 4d": 0.38, "In 5s": 0.02, "In 5p": 0.15, "Ga 4s": 0.024, "Ga 4p": 0.13}}, "structure": {"cell": {"a": 3.087, "c": 16.644}, "sites": [["Rh", "1a", 0, 0, 0], ["Rh", "2g", 0, 0, 0.2068], ["Rh", "2g", 0, 0, 0.4134], ["In", "2h", 0.5, 0.5, 0.1029], ["In", "2h", 0.5, 0.5, 0.3078], ["Ga", "1d", 0.5, 0.5, 0.5]], "relaxed_in": "r²SCAN", "starting_structure": "a calculated one from the Alexandria database"}, "ground_state": {"method": "r²SCAN", "program": "our DFT code", "energy_above_hull_meV_per_atom": 6, "magnetic_order": "none"}, "notes_on_the_results": {"notes": ["Within 1.5 eV of the Fermi level the density of states, per eV and atom and averaged over about 0.1 eV, is highest (1.92) at the lower end of that range. Within 1.5 eV of the Fermi level it is lowest (0.29) at +0.05 eV."]}, "run_times": {"this_property": ["Our DFT code, r²SCAN single point with density of states (10 atoms, 432 k-points, 1,764-point k-mesh for the density of states): 16 s on 16 vCPUs (AMD EPYC)."]}}